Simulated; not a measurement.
{"formula": "Pd12Au3Sb", "space_group": "P4/mmm", "property": "magnetic ground state among collinear orders", "method": {"name": "r²SCAN", "program": "dft", "known_error": "On metals with no moment on V to Ni or in an f shell in our tests, it told rightly whether a magnet has a net moment or is an antiferromagnet in 4 of 7, gave moments to 7 of 18 that have no magnetic order, and made weak magnets' moments several times too large. Its competing phases and elements may have used any of our builds. Put on one zero, their energies agreed within 0.13 meV per atom in nine of ten, but about one magnetic run in fifty ended in another state."}, "notes": ["The moments are spins alone, and a site's is that within a sphere whose radius is about 0.4 of its atom's shortest bond.", "A label such as Pd1 counts that element's sites, in the structure's order.", "The values with spin–orbit coupling rest on a further run, with no atom moved and the spins started along c. All the others leave it out."], "caution": "Some of these results are doubtful; see the notes after them.", "structure": {"cell": {"a": 4.007, "c": 15.634}, "sites": [["Pd", "1a", 0, 0, 0], ["Pd", "1b", 0, 0, 0.5], ["Pd", "2g", 0, 0, 0.2491], ["Pd", "4i", 0, 0.5, 0.1245], ["Pd", "4i", 0, 0.5, 0.376], ["Au", "1c", 0.5, 0.5, 0], ["Au", "2h", 0.5, 0.5, 0.2493], ["Sb", "1d", 0.5, 0.5, 0.5]], "relaxed_in": "r²SCAN", "starting_structure": "a calculated one from the Alexandria database"}, "values": {"magnetic_order": "ferromagnetic", "kind_of_order_is_decided_in_this_method": false, "net_moment_μB_per_formula_unit": 1.07, "magnetisation_T": 0.05, "site_moments_μB": {"Pd1": 0.2, "Pd3": 0.08, "Pd4": 0.16}, "spin_polarisation_at_fermi_level_percent": -14, "with_spin_orbit": {"sizes_of_spin_moments_μB": {"Pd": {"from": 0.03, "to": 0.24}}, "net_spin_moment_μB_per_formula_unit": 1.29}, "without_it_on_the_same_k_points": {"sizes_of_spin_moments_μB": {"Pd": {"from": 0.03, "to": 0.28}}, "net_spin_moment_μB_per_formula_unit": 1.57}, "list_of_orders": [{"order": "parallel spins (0.1 μB on Pd)", "energy_meV_per_magnetic_atom": 0}, {"order": "no moments", "energy_meV_per_magnetic_atom": 0.5}]}, "ground_state": {"method": "r²SCAN", "program": "dft", "energy_above_hull_meV_per_atom": 17}, "notes_on_the_results": {"notes": ["By their coarse meshes of k-points, the list's energies can be several meV off.", "The polarisation is averaged over about 0.1 eV, and is negative since it favours the minority spin.", "The magnetic order is undecided, since the lowest states are too close to rank with confidence. One of them has no moments, and the values are for another. DFT often gives a metal weak moments that the real one lacks, so this one's may not be real.", "No state is clearly lower than this one, of those found from 12 collinear starts. The list's distances and energies, per magnetic atom, are from rougher runs with fewer k-points, on the structure relaxed from parallel spins. With the two compared states relaxed and with the full k-points, the best other state lies 0.3 meV per magnetic atom higher. One rougher run, whose opposed spins are slight within the atomic spheres, ended 0.4 meV per magnetic atom above parallel spins, and isn't counted among the other states. The atoms that count as magnetic here are 5/12 of the Pd.", "Its states at the Fermi level have no value with spin–orbit coupling, since the ground state and the further runs with it and without it don't all have the same net moment, which may or may not be the coupling's doing."]}}